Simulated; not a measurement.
{"formula": "Y2VCo16", "space_group": "R3m", "property": "plasma frequency and Fermi velocity", "method": {"name": "r²SCAN", "program": "The DFT code and BoltzTraP2 26.3.1", "known_error": "In our tests on 28 metals, its plasma frequencies missed the measured ones by 13% in the median and were mostly too high, most of all in the magnets Fe and FeSn, at 1.7 and 2.6 times the measured."}, "notes": ["BoltzTraP2 interpolated the bands from 2128 irreducible k-points. The sums over the Fermi surface are at 300 K, without spin–orbit coupling. The plasma frequency is Drude's, unscreened. All electrons are taken to have one mean free path λ, which isn't calculated. Correlations that make electrons heavier are left out.", "These are the figures of the magnetic order that is given, and can change much with that order.", "The remaining notes are on the crystal's structure and ground state.", "r²SCAN puts the magnetic metals Cr, Fe and Co too low in energy beside many of their compounds, so one that has been made can seem unstable, most of all where that element is among its competing phases.", "r²SCAN can give a metal moments that are too large, or that the real one lacks, and can choose the wrong order."], "values": {"plasma_frequency_eV": 2.52, "rms_fermi_velocity_1e5_m_per_s": 1.79, "resistivity_times_mean_free_path_1e-16_ohm_m2": 19.4, "lowest_plasma_frequency_eV": 2.5, "highest_plasma_frequency_eV": 2.53, "resistivity_times_mean_free_path_along_best_axis_1e-16_ohm_m2": 18.4, "resistivity_times_mean_free_path_along_worst_axis_1e-16_ohm_m2": 20.0, "spin_polarisation_of_current_percent": 70}, "structure": {"cell": {"a": 8.28, "c": 12.199}, "sites": [["Y", "3a", 0, 0, 0], ["Y", "3a", 0, 0, 0.3084], ["V", "3a", 0, 0, 0.5661], ["Co", "3a", 0, 0, 0.7521], ["Co", "9b", 0.1647, 0.8353, 0.8317], ["Co", "9b", 0.1676, 0.8324, 0.1476], ["Co", "9b", 0.1675, 0.8325, 0.4905], ["Co", "18c", 0.0363, 0.3702, 0.3257]], "relaxed_in": "r²SCAN", "starting_structure": "a guess, made by putting other elements into another crystal's structure, and relaxing or resizing it with learned potentials"}, "ground_state": {"method": "r²SCAN", "program": "dft", "energy_above_hull_meV_per_atom": 10, "magnetic_order": "ferrimagnetic"}, "notes_on_the_results": {"notes": ["The plasma frequency is 2.53 eV in the ab plane and 2.50 along c, with a root mean square of 2.52.", "The resistivity times λ is 20.0 × 10⁻¹⁶ Ω m² in the ab plane and 18.4 along c, with a harmonic mean of 19.4.", "The mean plasma frequency is 2.32 eV for the majority spin and 0.98 eV for the minority spin, which add in squares. In these sums the two spins have 0.22 and 0.75 states per eV and atom, with root-mean-square velocities of 3.45 and 0.79 × 10⁵ m/s. With one relaxation time, the current's spin polarisation is 70%, in favour of the majority spin."]}, "run_times": {"this_property": ["r²SCAN single point with band energies, 24 runs (19 atoms, 400 k-points, spin-polarised): from 64 s (bands at 224 k-points) to 4.7 min (bands at 237 k-points) on 16 vCPUs, summing to 67 min.", "BoltzTraP2, band interpolation and Boltzmann transport, 5 runs (19 atoms): from 6 s (21 bands, 50 irreducible k-points) to 43 s (22 bands, 2,128 irreducible k-points) on 4 vCPUs (AMD EPYC), summing to 71 s.", "Together these used 18 vCPU-hours."]}}